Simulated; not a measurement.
{"formula": "CeHBr2", "space_group": "R3m", "property": "refractive index and optical absorption", "method": {"name": "r²SCAN+rVV10 by independent particles, moved to HSE06's gap, without excitons, local fields, phonons or spin–orbit coupling", "program": "dft", "known_error": "We have no test on magnets, and in our tests on 54 other crystals with direct gaps over 1.2 eV, it missed the refractive index measured below the gap by 3% on average."}, "notes": ["Spin–orbit coupling, which is left out, splits a partly filled f shell, and may change the gap and this spectrum markedly.", "The onsets share the error of HSE06's gap. We have no test on such magnets, and in our tests on 44 magnetic insulators of 3d metals HSE06 missed the measured gap by 0.7 eV on average.", "The remaining notes are on the crystal's structure and ground state.", "r²SCAN leaves the 4f electron of trivalent Ce at the Fermi level, which can make an insulator a metal. A partly filled 4f shell has several states in r²SCAN, and a calculation can end in one that is up to 0.1 eV per atom above the lowest.", "r²SCAN+rVV10 can choose the wrong magnetic order, or give one to a crystal that really has none."], "caution": "Some of these results are doubtful; see the notes after them.", "values": {"refractive_index_at_long_wavelengths": 1.87, "electronic_permittivity": 3.51, "refractive_index_at_589_nm": 1.9, "refractive_index_at_589_nm_by_polarisation": {"across c": 1.92, "along c": 1.86}, "birefringence_at_long_wavelengths": 0.062, "birefringence_at_589_nm": 0.067, "abbe_number": 46, "onset_of_direct_absorption_at_1_per_μm_eV": 4.25, "onset_above_band_gap_eV": 0.08, "onset_of_direct_absorption_at_10_per_μm_eV": 6.85, "direct_absorption_at_589_nm_per_μm": 0, "efficiency_of_an_ideal_solar_cell_0.5_μm_thick_by_direct_absorption_percent": 0.0}, "structure": {"cell": {"a": 4.033, "c": 20.999}, "sites": [["Ce", "3a", 0, 0, 0], ["H", "3a", 0, 0, 0.3333], ["Br", "3a", 0, 0, 0.5741], ["Br", "3a", 0, 0, 0.7592]], "relaxed_in": "r²SCAN+rVV10", "starting_structure": "a calculated one from the Open Quantum Materials Database"}, "ground_state": {"method": "r²SCAN+rVV10", "program": "dft", "energy_above_hull_meV_per_atom": 0, "magnetic_order": "antiferromagnetic", "kind_of_order_is_decided_in_this_method": false}, "notes_on_the_results": {"notes": ["Every transition is moved up by 3.28 eV, which makes the least direct gap 4.21 eV, as in HSE06. The band gap in HSE06 is 4.17 eV, and without phonons nothing is absorbed between the two.", "The transition across r²SCAN+rVV10's least direct gap is forbidden or nearly so: its Kane energy 2|p|²/m is under 0.01 eV. No transition at that point up to 3.0 eV higher has a mean Kane energy of 1 eV.", "Some polarisation reaches 1 per μm at 4.24 eV, but from 4.46 to 4.91 eV none does, and only at 4.94 eV do they all. By axis, it is first reached at 4.25 eV across c and 4.94 eV along c. In between, the strongest absorption falls back to 0.00 per μm, at 4.60 eV.", "Up to 11 eV, the mean ε₂, smoothed by 0.1 eV, has peaks of 0.27 at 5.1 eV, 0.97 at 6.9 eV and 4.6 at 8.3 eV.", "The shift exceeds the gap that it corrects, so the strength of the absorption near the edge is uncertain. Where that absorption is strong, the index is uncertain too, even at long wavelengths. In a magnet one shift for all transitions is crude, and those within an ion's own shell, which colour many such crystals, are missing. Its magnetic order, with its orbitals, has less symmetry than the given structure, and so adds to any difference between polarisations. Domains, or warmth, would average that part out. Local fields would lower the index and the absorption most for light polarised perpendicular to its layers. In our tests on four layered semiconductors, that index less the one within the layers was 0.2 to 0.6 too high, so a large birefringence may be half the real one, and a small one many times too small or of the wrong sign. r²SCAN+rVV10 misplaces the f levels of Ce, so the transitions from or to them are unreliable.", "The order of its spins splits polarisations that the given structure makes alike, so the spread of the onsets is unsure, and the birefringence may owe something to that order.", "A weaker band lies below the main absorption, and the onset at 1 per μm may be either's.", "The remaining notes are on the crystal's structure and ground state.", "The magnetic order is undecided, since the states that were compared may fill their orbitals differently.", "Beside the open 4f shell of trivalent Ce, the gap in r²SCAN+rVV10 usually opens at the 4f levels, and one of this size was typically a third of HSE06's in our tests."]}, "run_times": {"this_property": ["HSE06 single point with band energies (16 atoms, 3×3×3 k-mesh, bands at 10 k-points, spin-polarised): 37 min on 16 vCPUs (AMD EPYC).", "r²SCAN+rVV10 single point with independent-particle optics, 2 runs (16 atoms, 128 k-points, spin-polarised): 9.6 min (1 k-point for the optics, 72 empty bands) and 28 min (121 empty bands, k·p interpolation between the k-points) on 16 vCPUs (AMD EPYC).", "Together these used 20 vCPU-hours."]}}